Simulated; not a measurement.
{"formula": "La3AgO6", "space_group": "P2/m", "property": "Seebeck coefficient against doping and temperature", "of": {"carriers": "holes"}, "method": {"name": "Boltzmann equation at a constant relaxation time, on r²SCAN's bands with spin–orbit coupling", "program": "The DFT code and BoltzTraP2 26.3.1", "known_error": "In our only tests with gaps over 1 eV in r²SCAN, on three oxides and TiCoSb, whose gaps reach 2.2 eV, it fell short of all 14 measured coefficients, typically by a third."}, "notes": ["BoltzTraP2 interpolated the bands from 338 k-points that symmetry leaves distinct, and misses further points near the edges by about 1 meV.", "Each mass is that of one parabolic band with as many holes and the same conductivity or Seebeck coefficient.", "The values without an axis are for grains of all orientations side by side. In so low a symmetry the axes are the conductivity's principal ones, which are found anew at each doping and temperature.", "While one sign of carrier conducts, the coefficient depends on how the relaxation time changes with energy, and not on its length. The second set of values has scattering in proportion to the density of states, which in doped crystals missed measurements by more, nearly always falling short, and sometimes had the wrong sign.", "Doping only moves the Fermi level in the static crystal's bands, which is crude at 10²¹ per cm³. Phonon drag and polarons are left out, and whether the crystal can be so doped or so heated isn't calculated.", "The remaining notes are on the crystal's structure and ground state.", "In our tests on oxides and fluorides of Cu or Ag that is beyond divalent, the gap in r²SCAN was typically 45 to 65% narrower than HSE06's, which may itself be too wide."], "caution": "Some of these results are doubtful; see the notes after them.", "values": {"net_doping_per_cm3": [1e+18, 1e+19, 1e+20, 1e+21], "seebeck_coefficient_microvolt_per_K": {"300 K": [637, 439, 250, 111], "600 K": [754, 556, 360, 178], "900 K": [771, 615, 418, 226]}, "seebeck_coefficient_with_scattering_by_density_of_states_microvolt_per_K": {"300 K": [562, 365, 174, 17], "600 K": [663, 464, 268, 86], "900 K": [639, 530, 334, 143]}, "seebeck_coefficient_by_axis_microvolt_per_K": {"best conducting": {"300 K": [616, 418, 226, 125], "600 K": [763, 565, 369, 183], "900 K": [795, 615, 417, 223]}, "second": {"300 K": [650, 452, 264, 76], "600 K": [725, 527, 331, 154], "900 K": [706, 603, 407, 220]}, "third": {"300 K": [660, 463, 275, 136], "600 K": [782, 584, 387, 201], "900 K": [818, 634, 437, 242]}}, "conductivity_over_relaxation_time_1e18_per_ohm_m_s": {"300 K": [0.011, 0.11, 1.1, 9.2], "600 K": [0.0076, 0.076, 0.75, 6.4], "900 K": [0.0052, 0.05, 0.5, 4.5]}, "conductivity_over_relaxation_time_by_axis_1e18_per_ohm_m_s": {"best conducting": {"300 K": [0.015, 0.15, 1.4, 13], "600 K": [0.011, 0.11, 1.0, 9.3], "900 K": [0.0073, 0.072, 0.71, 6.5]}, "second": {"300 K": [0.014, 0.14, 1.4, 9.0], "600 K": [0.0079, 0.079, 0.76, 5.8], "900 K": [0.005, 0.047, 0.47, 4.0]}, "third": {"300 K": [0.0051, 0.051, 0.52, 5.3], "600 K": [0.0044, 0.044, 0.43, 4.0], "900 K": [0.0033, 0.032, 0.32, 3.0]}}, "undoped_seebeck_coefficient_microvolt_per_K": {"900 K": -410}, "undoped_seebeck_coefficient_with_scattering_by_density_of_states_microvolt_per_K": {"900 K": -655}, "undoped_seebeck_coefficient_by_axis_microvolt_per_K": {"best conducting": {"900 K": -671}, "second": {"900 K": -164}, "third": {"900 K": 683}}, "undoped_conductivity_over_relaxation_time_1e18_per_ohm_m_s": {"900 K": 0.0017}, "undoped_conductivity_over_relaxation_time_by_axis_1e18_per_ohm_m_s": {"best conducting": {"900 K": 0.0032}, "second": {"900 K": 0.0015}, "third": {"900 K": 0.00042}}, "undoped_carriers_of_each_sign_per_cm3": {"900 K": 9e+16}, "fermi_level_below_the_valence_band_top_eV": {"300 K": [-0.12, -0.06, 0.0, 0.1], "600 K": [-0.32, -0.21, -0.08, 0.05], "900 K": [-0.56, -0.38, -0.2, -0.02]}, "conductivity_mass_in_electron_masses": {"300 K": [2.5, 2.5, 2.6, 3.1], "600 K": [3.7, 3.7, 3.8, 4.4], "900 K": [5.6, 5.6, 5.7, 6.3]}, "seebeck_mass_in_electron_masses": {"300 K": [3.0, 3.0, 3.1, 4.1], "600 K": [3.8, 3.8, 3.8, 4.0], "900 K": [4.0, 4.0, 4.0, 4.0]}, "highest_power_factor_over_relaxation_time_1e10_W_per_m_K2_s": {"300 K": 11, "600 K": 20, "900 K": 23}, "doping_at_that_power_factor_per_cm3": {"300 K": 9e+20, "600 K": 1e+21, "900 K": 1e+21}, "seebeck_coefficient_at_that_power_factor_microvolt_per_K": {"300 K": 117, "600 K": 178, "900 K": 226}, "gap_of_these_bands_eV": 1.42}, "structure": {"cell": {"a": 3.979, "b": 5.754, "c": 6.978, "beta": 104.16}, "sites": [["Ag", "1a", 0, 0, 0], ["La", "1c", 0, 0, 0.5], ["La", "2n", 0.3854, 0.5, 0.2258], ["O", "2l", 0.5, 0.2538, 0.5], ["O", "4o", 0.1375, 0.2487, 0.8332]], "relaxed_in": "r²SCAN", "starting_structure": "a calculated one, made by putting other elements into a structure from the Materials Project or the Crystallography Open Database and relaxing it with the learned potential PET-OMat"}, "ground_state": {"method": "r²SCAN", "program": "dft", "energy_above_hull_meV_per_atom": 0, "magnetic_order": "none"}, "notes_on_the_results": {"notes": ["The undoped crystal's own electrons and holes change the coefficient by 10 μV/K or more up to 10¹⁸ per cm³ at 900 K, and the second set's often at heavier doping and lower temperature too. Those values hang on the gap, and on giving electrons and holes the same relaxation time. r²SCAN usually makes a gap too narrow. HSE06 gives these bands a gap of 2.47 eV.", "The bands have a gap of 1.42 eV, against a gap of 1.42 eV without spin–orbit coupling. r²SCAN puts empty f bands too low and filled ones too high, so these results would be unreliable if the narrow f bands of La lay near a band edge, which this calculation doesn't tell.", "Within 0.3 eV of their top, the valence bands have maxima at the zone-boundary point k = (0.5, 0, 0) (one valley), at the zone-boundary point k = (0.5, 0.5, −0.5) (one valley, 0.09 eV lower), at the zone-boundary point k = (0, 0.5, 0.5) (one valley, 0.10 eV lower), at the zone-boundary point k = (0.5, 0, −0.5) (one valley, 0.21 eV lower) and further off at other points. Here k is in the reciprocal axes of the conventional cell. Valleys with a barrier of under 15 meV between them count as one.", "The undoped values hang on the gap, and the coefficient above all on the assumption that electrons and holes have the same relaxation time. At 900 K they hold only for a perfect crystal, since a real one's defects can outnumber so few carriers. At 300 and 600 K the gap is too wide for the sums to give them.", "The highest power factor is sought among the dopings of 10¹⁷ to 10²¹ per cm³ that give the coefficient the carriers' own sign, and leave the Fermi level within 0.5 eV of the gap. At 600 and 900 K it is still rising at one of those limits.", "The remaining notes are on the crystal's structure and ground state.", "The crystal's relaxation began in space group P-1 with 10 atoms in the primitive cell, and ended within 0.03 Å of the higher symmetry of space group P2/m."]}, "run_times": {"this_property": ["r²SCAN+SOC single point with band energies, 2 runs (10 atoms, 60 k-points): 24 s (bands at 132 k-points) and 42 s (bands at 246 k-points) on 16 vCPUs (AMD EPYC).", "BoltzTraP2, band interpolation and Boltzmann transport (10 atoms, 11 bands, 338 irreducible k-points): 6 s on 4 vCPUs (AMD EPYC).", "BoltzTraP2, band interpolation and search for valleys (10 atoms, 11 bands, 338 irreducible k-points): 2 s on 4 vCPUs (AMD EPYC).", "Together these used 18 vCPU-minutes."]}}